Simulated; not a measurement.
{"formula": "ZnSnSi2O6", "space_group": "C2/c", "property": "Mössbauer parameters", "of": {"nucleus": "119Sn"}, "method": {"name": "r²SCAN", "program": "dft", "known_error": "In our tests its isomer shifts missed 27 measured ones by 0.12 mm/s on average, and its splittings were typically a quarter off, and too large for tin(II)."}, "notes": ["The parameters are for atoms at rest. Velocities are for the γ ray of 23.87 keV. The splitting has the sign of eQVzz, for the excited level's tabulated quadrupole moment Q of −132 mb (Stone, IAEA, INDC(NDS)-0833, 2021).", "The isomer shift is against CaSnO₃ or SnO₂, from the density at the nucleus by a straight line that is fitted to the measured shifts of 27 sites. How well it ranks similar crystals hasn't been tested.", "Spin–orbit coupling is left out, which can move the gradients at and beside Sn. In our tests it moved some heavy elements' by next to nothing, and Bi's in Bi₂Se₃ by over half.", "The remaining notes are on the crystal's structure and ground state.", "The gap in r²SCAN is typically 20 to 30% too narrow, by our tests."], "caution": "The crystal's structure or ground state is in some doubt; see the notes after the results.", "values": {"sites": {"Sn": {"isomer_shift_mm_per_s": 3.21, "quadrupole_splitting_mm_per_s": 1.92, "Vzz_1e21_V_per_m2": -22.3, "asymmetry": 0.46, "Vzz_axis": "along b"}}}, "structure": {"cell": {"a": 10.815, "b": 9.629, "c": 5.437, "beta": 110.2}, "sites": [["Zn", "4e", 0, 0.2132, 0.25], ["Sn", "4e", 0, 0.6498, 0.25], ["Si", "8f", 0.2285, 0.0945, 0.7192], ["O", "8f", 0.0905, 0.1812, 0.6179], ["O", "8f", 0.1441, 0.3071, 0.167], ["O", "8f", 0.2277, -0.0084, 0.9586]], "relaxed_in": "r²SCAN", "starting_structure": "a calculated one from the Materials Project"}, "ground_state": {"method": "r²SCAN", "program": "dft", "energy_above_hull_meV_per_atom": 86, "magnetic_order": "none"}, "notes_on_the_results": {"notes": ["By Löwdin's projections, Sn's valence shell holds 1.70 s and 1.36 p electrons, of which the p orbital along the axis of Vzz holds 0.62 electrons, and the two across it 0.37 each on average. These counts move charge from anions to cations, so they compare only between sites with like neighbours, and to about 0.03 electron. In our tests such counts followed large changes of a gradient, but not always those of about 10%. In a few test crystals an s electron was worth about +3.6 mm/s of shift, and a p electron −0.4.", "The remaining notes are on the crystal's structure and ground state.", "The crystal's relaxation moved far from the starting structure."]}, "run_times": {"this_property": ["r²SCAN single point with electric field gradients (20 atoms, 144 k-points): 7 s on 16 vCPUs (AMD EPYC).", "r²SCAN single point (20 atoms, 144 k-points): 10 s on 16 vCPUs (AMD EPYC).", "Together these used 4.5 vCPU-minutes."]}}